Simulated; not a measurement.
{"formula": "Zr3Pd3Sb4", "space_group": "I-43d", "property": "elastic stiffness", "method": {"name": "r²SCAN, from the stresses under strains of about 1% with the atoms relaxed, at 0 K", "program": "dft", "known_error": "In our tests of r²SCAN on semiconductors and insulators without moments, the bulk modulus was typically 6% from the measured one (167 crystals), and the shear modulus 4%, mostly too high (57)."}, "notes": ["The constants are the independent ones, in Voigt's notation.", "The first three moduli are a polycrystal's, as Hill's means of Reuss's and Voigt's bounds, and they give the sound speeds and the Debye temperature. The hydrostatic bulk modulus is a single crystal's, in the limit of zero pressure. The minimum conductivity is Cahill's estimate of what vibrations alone would carry in the same solid fully disordered, at high temperature, and isn't the crystal's.", "An elastically stable crystal can still have unstable vibrations.", "The values leave out spin–orbit coupling."], "caution": "The crystal's structure or ground state is in some doubt; see the notes after the results.", "structure": {"cell": {"a": 9.419}, "sites": [["Zr", "12a", 0.375, 0, 0.25], ["Pd", "12b", 0.875, 0, 0.25], ["Sb", "16c", 0.089, 0.089, 0.089]], "relaxed_in": "r²SCAN", "starting_structure": "a calculated one from the Alexandria database"}, "values": {"bulk_modulus_GPa": 123, "shear_modulus_GPa": 48.8, "young_modulus_GPa": 129, "poisson_ratio": 0.32, "elastically_stable": true, "elastic_constants_GPa": {"C11": 191, "C12": 88.7, "C44": 47.3}, "density_g_per_cm3": 8.58, "hydrostatic_bulk_modulus_GPa": 123, "bulk_modulus_bounds_GPa": [123, 123], "shear_modulus_bounds_GPa": [48.8, 48.9], "universal_anisotropy_index": 0.01, "bulk_over_shear_modulus": 2.52, "young_moduli_along_x_y_z_GPa": [135, 135, 135], "linear_compressibilities_along_x_y_z_per_TPa": [2.71, 2.71, 2.71], "longitudinal_sound_speed_km_per_s": 4.68, "transverse_sound_speed_km_per_s": 2.38, "mean_sound_speed_km_per_s": 2.67, "debye_temperature_K": 289, "minimum_lattice_thermal_conductivity_W_per_m_K": 0.69}, "ground_state": {"method": "r²SCAN", "program": "dft", "energy_above_hull_meV_per_atom": 58, "magnetic_order": "none"}, "notes_on_the_results": {"notes": ["The remaining notes are on the crystal's structure and ground state.", "Without spin–orbit coupling, a narrow gap in r²SCAN of a compound of Sb, Te, Hg or Tl can be too wide as well as too narrow."]}, "run_times": {"this_property": ["r²SCAN relaxation in a fixed cell for the elastic constants, 3 runs (20 atoms, 5×5×5 k-mesh): from 12 s (2 steps) to 50 s (4 steps) on 16 vCPUs (AMD EPYC), summing to 1.8 min."]}}